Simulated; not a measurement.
{"formula": "Ho5Sb3", "space_group": "P6_3/mcm", "property": "orbital make-up of the electronic states", "method": {"name": "r²SCAN+rVV10, with Löwdin's projections of the states", "program": "our DFT code", "known_error": "In our tests on 61 crystals, our DFT code and VASP agreed within 0.05 eV on a centre and 1 point on a share nine times in ten, but another choice of orbitals often changes a share by 10 to 60% of itself, and typically moves a centre by 0.1 eV, or by 0.3 for an early metal's d and 0.7 for a metal's p."}, "notes": ["Our DFT code projects the states on free atoms' orbitals, made orthogonal by Löwdin's method, and our own script averages over energy, so counts and shares are approximate.", "A shell's centre is the mean energy of the middle 80% of its filled states, over all its element's atoms, and its marks are the means around their 10% and 90% points. Its count includes its share of the bonds, so a formally empty shell has one too.", "Energies are from the Fermi level, and states are counted down to −17 eV. A shell may have gaps between its marks, so its centre is a mean and needn't be a level. Weight in a distant band can pull a mark far out, and the centre too.", "Densities of states are of both spins, and are converged to about 5%, except beside narrow peaks and in dips. Those at the Fermi level are averaged over about 0.1 eV, so beside a steep edge they take in its tail.", "The rest of the states lies in shells that aren't named, such as most elements' outer s, or in no orbital, as between the atoms. Most metals' empty p shells aren't projected on, so their neighbours' counts and shares take in part of that weight.", "The d shell of Ho is wide enough to take in part of the neighbours' states, so its weight in the filled states and at the Fermi level can be too high.", "These states are calculated without spin–orbit coupling, which would split Sb 5p.", "The remaining notes are on the crystal's structure and ground state.", "Ho is calculated as trivalent, with its 4f electrons held in the core, so their moment and levels are left out. Its PAW file is pslibrary's, regenerated with an added f projector that was set by agreement with VASP.", "The ground state's values with spin–orbit coupling are our DFT code's without it, plus the changes that VASP finds in r²SCAN, since our DFT code can't add it with our PAW files that hold 4f electrons in the core."], "caution": "The crystal's structure or ground state is in some doubt; see the notes after the results.", "values": {"filled_shells": {"Ho 5d": {"electrons_per_atom": 2.3, "centre_eV": -2.09, "lower_mark_eV": null, "upper_mark_eV": -0.2}, "Sb 5s": {"electrons_per_atom": 1.4, "centre_eV": -10.07, "lower_mark_eV": -10.7, "upper_mark_eV": -8.4}, "Sb 5p": {"electrons_per_atom": 3.7, "centre_eV": -3.33, "lower_mark_eV": -4.9, "upper_mark_eV": -2.0}}, "states_at_the_fermi_level_per_eV_per_atom": 0.67, "mean_states_per_eV_per_atom_in_ranges_from_the_fermi_level": {"−1.5 to 0 eV": 0.5, "−0.3 to 0 eV": 0.65, "0 to 0.3 eV": 0.6, "0 to 1.5 eV": 0.72}, "shares_at_the_fermi_level_percent": {"Ho 5d": 88, "Sb 5p": 5, "the rest": 7}, "states_at_the_fermi_level_per_eV_per_atom_of_its_element": {"Ho 5d": 0.94, "Sb 5s": 0.007, "Sb 5p": 0.09}}, "structure": {"cell": {"a": 8.867, "c": 6.207}, "sites": [["Ho", "4d", "1/3", "2/3", 0], ["Ho", "6g", 0.2475, 0, 0.25], ["Sb", "6g", 0.6121, 0, 0.25]], "relaxed_in": "r²SCAN+rVV10", "starting_structure": "a calculated one from the Materials Project"}, "ground_state": {"method": "r²SCAN+rVV10", "program": "our DFT code", "energy_above_hull_meV_per_atom": 0, "magnetic_order_without_4f_moments": "ferromagnetic", "kind_of_order_is_decided_in_this_method": false}, "notes_on_the_results": {"notes": ["Part of Ho 5d lies far down, among the s bands, which pull its lower mark down to −6.8 eV, so that isn't given as a value.", "Within 1.5 eV of the Fermi level the density of states, per eV and atom and averaged over about 0.1 eV, is highest (1.06) at +1.05 eV. Within 1.5 eV of the Fermi level it is lowest (0.039) at −1.40 eV.", "The remaining notes are on the crystal's structure and ground state.", "Learned potentials relaxed some other structures of this formula and put them higher, and DFT didn't calculate them, so one may still be lower.", "The magnetic order is undecided, since a rougher run with opposed spins, which are slight within the atomic spheres, ended near or below parallel spins and wasn't followed up. DFT often gives a metal weak moments, outside its 4f shells, that the real one lacks, so this one's may not be real."]}, "run_times": {"this_property": ["Our DFT code, r²SCAN+rVV10 single point with density of states, 2 runs (16 atoms, 891-point k-mesh for the density of states, spin-polarised): 93 s (150 k-points) and 2.6 min (441 k-points) on 16 vCPUs (AMD EPYC)."]}}